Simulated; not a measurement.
{"formula": "KZnPdCl6", "space_group": "C2", "property": "band gap", "method": {"name": "HSE06, without phonons or spin–orbit coupling", "program": "dft", "known_error": "In our one test on a magnet of a 4d or 5d metal HSE06's gap was about 2 eV wider than the measured one, and in 44 magnetic insulators of 3d metals it missed by 0.7 eV on average."}, "notes": ["Whether the gap is direct is judged in the zone of the magnetic cell, which is twice as large as the crystal's primitive cell and folds its bands.", "The remaining notes are on the crystal's structure and ground state.", "r²SCAN+rVV10 can choose the wrong magnetic order, or give one to a crystal that really has none."], "caution": "The crystal's structure or ground state is in some doubt; see the notes after the results.", "structure": {"cell": {"a": 6.436, "b": 10.61, "c": 6.854, "beta": 92.44}, "sites": [["K", "2a", 0, 0, 0], ["Zn", "2b", 0, 0.3265, 0.5], ["Pd", "2b", 0, 0.6705, 0.5], ["Cl", "4c", 0.1342, 0.5087, 0.6975], ["Cl", "4c", 0.1775, 0.8218, 0.6931], ["Cl", "4c", 0.1831, 0.1894, 0.716]], "relaxed_in": "r²SCAN+rVV10", "starting_structure": "a calculated one from the Alexandria database"}, "values": {"band_gap_eV": 1.9, "gap_type": "indirect", "least_direct_gap_eV": 1.95, "sizes_of_the_largest_moments_within_atomic_spheres_μB": {"Pd": 0.56, "Cl": 0.13}}, "ground_state": {"method": "r²SCAN+rVV10", "program": "dft", "energy_above_hull_meV_per_atom": 63, "band_gap_eV": 0.82, "magnetic_order": "antiferromagnetic", "kind_of_order_is_decided_in_this_method": false}, "notes_on_the_results": {"notes": ["The remaining notes are on the crystal's structure and ground state.", "The magnetic order is undecided, since the lowest states are too close to rank with confidence.", "The gap depends on the order: in r²SCAN+rVV10 and on the same k-points, another state, with a net moment of 1.0 μB per formula unit, has a gap that is 0.06 eV narrower."]}, "run_times": {"this_property": ["HSE06 single point with band energies (18 atoms, 24 k-points, bands at 5 k-points, spin-polarised): 96 s on 16 vCPUs (Intel Xeon)."]}}